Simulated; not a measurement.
{"formula": "Sc2ZrNbO", "space_group": "P4/mmm", "property": "Bader charges", "method": {"name": "r²SCAN, with Bader's analysis of the density", "program": "our DFT code", "known_error": "In our tests on over 100 crystals, our DFT code's and VASP's mean charges of an element differed by 0.01 e in the median, and by about 0.3 e at most, in perchlorates, where our DFT code's match a calculation with all the electrons."}, "notes": ["A Bader charge is not an oxidation state: in a salt it's usually smaller, and in an alloy it also counts how the atoms share the space.", "Our own script averages the atoms' charges, and gives any maximum of the density on a bond between two like atoms of a non-metal or metalloid to those atoms.", "Electrons between the atoms, as in an electride, count as an atom's unless the density has a maximum there."], "values": {"mean_charges_e": {"Sc": 1.32, "Zr": 0.72, "Nb": -1.82, "O": -1.54}, "mean_basin_volumes_Å3": {"Sc": 12.1, "Zr": 18.9, "Nb": 33.1, "O": 11.1}}, "structure": {"cell": {"a": 4.345, "c": 4.623}, "sites": [["Sc", "2e", 0, 0.5, 0.5], ["Zr", "1a", 0, 0, 0], ["Nb", "1c", 0.5, 0.5, 0], ["O", "1b", 0, 0, 0.5]], "relaxed_in": "r²SCAN", "starting_structure": "a calculated one from the Alexandria database"}, "ground_state": {"method": "r²SCAN", "program": "our DFT code", "energy_above_hull_meV_per_atom": 92, "magnetic_order": "none"}, "run_times": {"this_property": ["Our DFT code, r²SCAN single point with Bader charges (5 atoms, 1,008 k-points): 8 s on 4 vCPUs (AMD EPYC)."]}}